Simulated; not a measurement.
{"formula": "Sc3AuC", "space_group": "P-6", "property": "Bader charges", "method": {"name": "r²SCAN, with Bader's analysis of the density", "program": "our DFT code", "known_error": "In our tests on over 100 crystals, our DFT code's and VASP's mean charges of an element differed by 0.01 e in the median, and by about 0.3 e at most, in perchlorates, where our DFT code's match a calculation with all the electrons."}, "notes": ["Sites are numbered by element in the order of the structure's list, and are given only where an element's atoms differ by 0.05 e or more.", "A Bader charge is not an oxidation state: in a salt it's usually smaller, and in an alloy it also counts how the atoms share the space.", "Our own script averages the atoms' charges, and gives any maximum of the density on a bond between two like atoms of a non-metal or metalloid to those atoms.", "Electrons between the atoms, as in an electride, count as an atom's unless the density has a maximum there.", "The values leave out spin–orbit coupling."], "caution": "The crystal's structure or ground state is in some doubt; see the notes after the results.", "values": {"mean_charges_e": {"Sc": 1.53, "Au": -2.89, "C": -1.71}, "charges_of_unlike_sites_e": {"Sc1": 1.5, "Sc2": 1.56, "Au1": -2.77, "Au2": -3.0}, "mean_basin_volumes_Å3": {"Sc": 11.6, "Au": 37.7, "C": 14.5}}, "structure": {"cell": {"a": 6.526, "c": 4.72}, "sites": [["Sc", "3j", 0.0268, 0.4272, 0], ["Sc", "3k", 0.3438, 0.2408, 0.5], ["Au", "1a", 0, 0, 0], ["Au", "1d", "1/3", "2/3", 0.5], ["C", "2i", "2/3", "1/3", 0.1684]], "relaxed_in": "r²SCAN", "starting_structure": "a calculated one from the Alexandria database"}, "ground_state": {"method": "r²SCAN", "program": "our DFT code", "energy_above_hull_meV_per_atom": 79, "magnetic_order": "none"}, "notes_on_the_results": {"notes": ["The remaining notes are on the crystal's structure and ground state.", "The crystal lies 79 meV per atom above another structure of this formula, one from OQMD in space group Pnma."]}, "run_times": {"this_property": ["Our DFT code, r²SCAN single point with Bader charges (10 atoms, 704 k-points): 56 s on 4 vCPUs (Intel Xeon)."]}}